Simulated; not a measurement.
{"formula": "Ca6PdPt5", "space_group": "Cmmm", "property": "relaxed structure and formation energy", "method": {"name": "r²SCAN", "program": "our DFT code", "known_error": "On alloys and other crystals with few anions or none in our tests, it missed measured formation enthalpies by 0.05 eV per atom and volumes by 1.5% on average. Its competing phases and elements may have used any of our builds. Put on one zero, their energies agreed within 0.13 meV per atom in nine of ten, but about one magnetic run in fifty ended in another state."}, "notes": ["A learned potential took the relaxation's first steps, and DFT finished it. No distortion of lower symmetry was looked for, except any that an order of spins or orbitals brings, so the crystal may be unstable against one.", "The values with spin–orbit coupling rest on a further run, with no atom moved. All the others leave it out. In our tests on six compounds, our DFT code and VASP differed by 0.01 eV per atom on average in the coupling's effect on the formation energy.", "The hull is built from a list of measured and predicted phases of these elements, in the same method. Most of those were relaxed by a learned potential and then loosely by DFT, which in a few left the potential's cell as it was.", "In our tests the cohesive energies of 22 transition metals missed by 0.4 eV per atom on average, and a compound carries its elements' errors in proportion.", "The states at the Fermi level are averaged over about 0.1 eV.", "A label such as Ca1 counts that element's sites, in the structure's order.", "The formation energy is relative to fcc Ca, fcc Pd (ferromagnetic in r²SCAN, unlike the real metal; the moments lower that metal by about 10 meV per Pd atom) and fcc Pt.", "Our list of phases has no other structure of this formula, so none was compared."], "values": {"formation_energy_eV_per_atom": -0.887, "energy_above_hull_meV_per_atom": 39, "cohesive_energy_eV_per_atom": 4.64, "band_gap_eV": 0.0, "states_at_fermi_level_per_eV_per_atom": 0.22, "unenhanced_sommerfeld_coefficient_mJ_per_K2_per_mol_of_atoms": 0.52, "density_g_per_cm3": 8.75, "volume_Å3_per_atom": 20.91, "magnetic_order": "none", "formation_energy_with_spin_orbit_eV_per_atom": -0.83, "band_gap_with_spin_orbit_eV": 0.0, "states_at_fermi_level_with_spin_orbit_per_eV_per_atom": 0.24, "dimensions_of_bonding": 3, "is_polar": false, "nearest_neighbours_Å": {"Ca–Pt": 2.98, "Ca–Pd": 3.02}, "neighbours": {"Ca1": "6 Pt at 2.99 Å, 2 Pd at 3.02 Å and 6 Ca (1 at 3.42, 4 at 3.48 and 1 at 3.54 Å)", "Ca2": "7 Pt at 2.98 to 3.03 Å, 1 Pd at 3.03 Å and 6 Ca at 3.43 to 3.50 Å", "Pd": "8 Ca (4 at 3.02 and 4 at 3.03 Å) and 6 Pt (4 at 3.43 and 2 at 3.48 Å)", "Pt1": "8 Ca (4 at 2.99 and 4 at 3.02 Å), 4 Pt at 3.47 Å and 2 Pd at 3.48 Å", "Pt2": "8 Ca (2 at 2.99, 4 at 3.01 and 2 at 3.03 Å), 2 Pd at 3.43 Å and 4 Pt (2 at 3.48 and 2 at 3.53 Å)", "Pt3": "8 Ca (2 at 2.98, 2 at 2.99 and 4 at 3.00 Å) and 6 Pt (4 at 3.47 and 2 at 3.48 Å)"}, "lowest_mixture_of_other_formulas": [{"formula": "CaPt", "space_group": "P6_3/mmc", "share_of_atoms": 0.5, "formation_energy_eV_per_atom": -0.971, "structure_is_by_analogy": true}, {"formula": "Ca5Pt4", "space_group": "Pnma", "share_of_atoms": 0.375, "formation_energy_eV_per_atom": -0.939, "structure_is_by_analogy": true}, {"formula": "CaPd2", "space_group": "Fd-3m", "share_of_atoms": 0.125, "formation_energy_eV_per_atom": -0.716, "structure_is_from": "the Materials Project"}], "energy_above_that_mixture_meV_per_atom": 39}, "structure": {"cell": {"a": 4.902, "b": 14.711, "c": 6.959}, "sites": [["Ca", "4k", 0, 0, 0.2544], ["Ca", "8n", 0, 0.3316, 0.2518], ["Pd", "2b", 0.5, 0, 0], ["Pt", "2c", 0.5, 0, 0.5], ["Pt", "4i", 0, 0.1635, 0], ["Pt", "4j", 0, 0.1665, 0.5]], "relaxed_in": "r²SCAN", "before_relaxation": {"source": "a calculated one from the Alexandria database", "space_group": "Cmmm", "cell": {"a": 4.911, "b": 14.723, "c": 7.093}, "sites": [["Ca", "4k", 0, 0, 0.2537], ["Ca", "8n", 0, 0.3317, 0.2513], ["Pd", "2b", 0.5, 0, 0], ["Pt", "2c", 0.5, 0, 0.5], ["Pt", "4i", 0, 0.1641, 0], ["Pt", "4j", 0, 0.1666, 0.5]]}}, "notes_on_the_results": {"notes": ["The relaxed crystal is itself among the listed phases, one from Alexandria.", "No lower state came from starting with parallel spins."]}, "run_times": {"relaxation_and_ground_state": ["The learned potential PET-MAD, first guess at the structure, which DFT may not use (12 atoms): 16 s on 4 vCPUs (AMD EPYC).", "Our DFT code, r²SCAN single point, 4 runs (12 atoms): from 14 s (144 k-points, light settings) to 28 s (144 k-points, spin-polarised, light settings) on 4 vCPUs (AMD EPYC), summing to 86 s.", "Our DFT code, r²SCAN single point (12 atoms, 360 k-points): 12 s on 16 vCPUs (AMD EPYC).", "Our DFT code, r²SCAN relaxation (12 atoms, 144 k-points, 4 steps): 15 s on 16 vCPUs (AMD EPYC).", "Our DFT code, r²SCAN single point with band energies (12 atoms, 200 k-points, bands at 190 k-points): 17 s on 16 vCPUs (AMD EPYC).", "Our DFT code, r²SCAN single point with density of states (12 atoms, 72 k-points, 576-point k-mesh for the density of states): 15 s on 16 vCPUs (AMD EPYC).", "Our DFT code, r²SCAN+SOC single point with density of states (12 atoms, 72 k-points, 576-point k-mesh for the density of states): 34 s on 16 vCPUs (AMD EPYC).", "Together these used 32 vCPU-minutes."]}}